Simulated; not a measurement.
{"formula": "NbPdAu", "space_group": "Pnma", "property": "optical response and colour of a metal", "method": {"name": "r²SCAN", "program": "dft", "known_error": "In our tests on 21 metals, its reflectance near 633 nm missed the measured one by 4 percentage points in the median, but by 19 to 28 in copper, TiN and AuAl₂, and in an earlier test by 38 in VN."}, "notes": ["The spectrum is that of independent particles, without local fields or spin–orbit coupling. The free electrons' damping isn't calculated, but taken as 0.1 eV. The transitions between bands are smeared by 0.1 eV, and their lifetimes, which would smooth peaks and dips, are left out.", "A reflectance is a flat surface's at normal incidence, and the colour is that of its mirror reflection in daylight. They and ε are means over polarisations. The film is free-standing and has that mean ε, and the sunlight is AM1.5G. The sphere is far smaller than the wavelength, and a value for a range is a mean over photon energy. The dip is the lowest clear local minimum from 390 to 750 nm, and its place is only rough.", "r²SCAN puts the filled d bands of Au too high, so any transitions from them begin too low, in a true metal by some tenths of an eV.", "The lowest plasmon is taken as the first energy at which ε₁ rises through zero with an ε₂ under 2, or under 5 if that zero is sharp. The strongest peak of energy loss can lie far higher. Over 8 eV ε₁ often grazes zero, so the plasmon can be many eV wide, and another zero could have counted. Its energy hasn't been tested against measurement."], "structure": {"cell": {"a": 5.706, "b": 4.048, "c": 8.484}, "sites": [["Nb", "4c", 0.1221, 0.25, 0.2459], ["Pd", "4c", 0.1248, 0.25, 0.9149], ["Au", "4c", 0.1282, 0.25, 0.5835]], "relaxed_in": "r²SCAN", "starting_structure": "a calculated one from the Alexandria database"}, "values": {"unscreened_plasma_energy_of_free_electrons_eV": 4.95, "least_unscreened_plasma_energy_over_polarisations_eV": 3.23, "polarisation_of_plasmon_and_onset": "along a", "lowest_plasmon_eV": 11.68, "interband_onset_eV": null, "reflectance_percent": {"450 nm": 49, "550 nm": 53, "633 nm": 59, "650 nm": 60}, "permittivity_at_633_nm": {"ε1": -3.3, "ε2": 24}, "dip_in_reflectance": {"wavelength_nm": 410, "reflectance_percent": 46}, "interband_ε2": {"0.5 eV": 27, "0.75 eV": 25, "1 eV": 33, "1.25 eV": 35, "1.5 eV": 33, "2 eV": 23, "3 eV": 15, "5 eV": 11}, "plasmonic_quality_−ε1/ε2_at_633_nm": 0.14, "colour_CIELAB": {"L*": 78, "a*": 3, "b*": 5, "C*": 6}, "sunlight_absorbed_by_an_opaque_piece_percent": 41, "daylight_through_a_10_nm_film_percent": 23, "width_of_hyperbolic_range_eV": 0.0, "absorption_of_a_small_sphere_in_water_um2_per_um3": {"400 to 700 nm": 13, "700 to 1350 nm": 3.8}, "mean_interband_ε2_from_800_to_2500_nm": 31}, "ground_state": {"method": "r²SCAN", "program": "dft", "energy_above_hull_meV_per_atom": 0, "magnetic_order": "none"}, "notes_on_the_results": {"notes": ["The free electrons' plasma energy is 4.95 eV (6.4 along a, 4.7 along b and 3.2 along c). The plasmon is given for light polarised along a, where the crystal conducts best. That polarisation's ε₁ first rises through zero at 3.04 eV, but with an ε₂ of 14 that is too damped to count as a plasmon. The lowest zero that is sharp, or has little loss, is the plasmon at 11.68 eV.", "Up to 8 eV, the mean ε₂ of the transitions between bands has local peaks of 36 at 1.2 eV and 19 at 3.5 eV. For light polarised along a, the ε₂ of the transitions between bands is already over 1 at 0.3 eV, the lowest energy that is looked at, so no onset is given. A clear window, in which it stays under 1 just above the plasmon, is looked for only where the plasmon lies under 5 eV.", "At 633 nm, by axis, ε is −10 + 23i along a, −0.63 + 20i along b and 1.3 + 29i along c. Depending on the polarisation, it reflects 66% along a, 54% along b and 59% along c, a contrast of 12 points.", "The absorption of a small sphere of it in water has no strong, clear peak between 0.5 and 5 eV, but rises to 50 μm² per μm³ by 5 eV. The sphere's plasmon needs ε₁ near −3.5 and a small ε₂.", "From 0.61 eV to 2.03 eV, ε₁ is negative for one polarisation and positive for another, and that is the widest of several such stretches. But to count as hyperbolic it has to be larger in size than ε₂ in both, and no such range is 0.05 eV wide. Within that stretch it comes nearest at 0.74 eV, where ε is −38 + 41i along a, −13 + 37i along b and 13 + 15i along c."]}, "run_times": {"this_property": ["r²SCAN single point with independent-particle optics (12 atoms, 320 k-points, 160-point k-mesh for the optics, 201 bands, k·p interpolation between the k-points): 3.9 min on 4 vCPUs (Intel Xeon)."]}}